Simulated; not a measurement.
{"formula": "La4FeSn", "space_group": "P-1", "property": "Bader charges", "method": {"name": "r²SCAN, with Bader's analysis of the density", "program": "our DFT code", "known_error": "In our tests on over 100 crystals, our DFT code's and VASP's mean charges of an element differed by 0.01 e in the median, and by about 0.3 e at most, in perchlorates, where our DFT code's match a calculation with all the electrons."}, "notes": ["Sites are numbered by element in the order of the structure's list, and are given only where an element's atoms differ by 0.05 e or more.", "A Bader charge is not an oxidation state: in a salt it's usually smaller, and in an alloy it also counts how the atoms share the space.", "Our own script averages the atoms' charges, and gives any maximum of the density on a bond between two like atoms of a non-metal or metalloid to those atoms.", "Electrons between the atoms, as in an electride, count as an atom's unless the density has a maximum there.", "The values leave out spin–orbit coupling.", "The remaining notes are on the crystal's structure and ground state.", "r²SCAN puts the magnetic metals Cr, Fe and Co too low in energy beside many of their compounds, so one that has been made can seem unstable, most of all where that element is among its competing phases.", "r²SCAN can give a metal moments that are too large, or that the real one lacks, and can choose the wrong order."], "caution": "The crystal's structure or ground state is in some doubt; see the notes after the results.", "values": {"mean_charges_e": {"La": 0.8, "Fe": -1.35, "Sn": -1.85}, "charges_of_unlike_sites_e": {"La1": 0.77, "La2": 0.86, "La3": 0.98, "La4": 0.59}, "mean_basin_volumes_Å3": {"La": 29.9, "Fe": 24.8, "Sn": 43.8}}, "structure": {"cell": {"a": 6.346, "b": 8.037, "c": 8.64, "alpha": 113.22, "beta": 101.52, "gamma": 101.97}, "sites": [["La", "2i", 0.0333, 0.4146, 0.2323], ["La", "2i", 0.1568, 0.8887, 0.2384], ["La", "2i", 0.3603, 0.301, 0.6277], ["La", "2i", 0.4111, 0.1839, 0.0445], ["Fe", "2i", 0.3054, 0.5014, 0.9989], ["Sn", "2i", 0.2477, 0.8508, 0.6075]], "relaxed_in": "r²SCAN", "starting_structure": "a guess, made by putting other elements into a known structure and scaling its cell"}, "ground_state": {"method": "r²SCAN", "program": "our DFT code", "energy_above_hull_meV_per_atom": 95, "magnetic_order": "antiferromagnetic", "kind_of_order_is_decided_in_this_method": false}, "notes_on_the_results": {"notes": ["The remaining notes are on the crystal's structure and ground state.", "The crystal's relaxation began in space group C2/c with 12 atoms in the primitive cell, and didn't keep that symmetry.", "The magnetic order is undecided, since the lowest states are too close to rank with confidence."]}, "run_times": {"this_property": ["Our DFT code, r²SCAN single point with Bader charges (24 atoms, 144 k-points, spin-polarised): 4.6 min on 16 vCPUs (Intel Xeon)."]}}